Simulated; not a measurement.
{"formula": "Gd2SCl4", "space_group": "C2/c", "property": "magnetic ordering temperature, exchange couplings and magnons", "method": {"name": "r²SCAN fit to collinear orders' energies, with a classical Monte Carlo", "program": "The DFT code and UppASD 6.0.2", "known_error": "Our tests had too few crystals with such spins to give its error."}, "notes": ["These values belong to the calculated collinear order, which may well not be the real one, and another order would have others.", "The couplings are from the energies of collinear orders, with the relaxed crystal held. 34 runs were made, in cells of up to 28 atoms. The k-meshes have 16 to 36 points.", "The model leaves out anisotropy, which can hold a collinear order against a small gain.", "The Curie–Weiss temperature is much rougher than an ordering temperature, and can have the wrong sign where couplings compete.", "A coupling's neighbours are the number of such pairs that an atom of its first site has, on average.", "With the same couplings, quantum spins S would have mean-field and Curie–Weiss temperatures (S + 1)/S times as large as these classical ones.", "The model leaves out the spins' dipolar energy, which matters where they order at a few kelvin.", "The remaining notes are on the crystal's structure and ground state.", "The gap of a halide in r²SCAN is typically 25 to 35% too narrow, by our tests.", "r²SCAN can choose the wrong magnetic order, or give one to a crystal that really has none."], "caution": "Some of these results are doubtful; see the notes after them.", "structure": {"cell": {"a": 15.255, "b": 6.374, "c": 6.949, "beta": 98.03}, "sites": [["Gd", "8f", 0.1076, 0.2055, 0.0777], ["S", "4e", 0, 0.9358, 0.25], ["Cl", "8f", 0.0899, 0.3992, 0.4222], ["Cl", "8f", 0.2191, 0.0809, 0.8192]], "relaxed_in": "r²SCAN", "starting_structure": "a calculated one from the Materials Project"}, "values": {"neel_temperature_K": null, "mean_field_temperature_K": null, "curie_weiss_temperature_K": -1.1, "model_keeps_the_order": false, "magnon_bandwidth_meV": null, "mean_spins_with_what_they_induce_μB": {"Gd": 7.0}, "chief_couplings": [{"pair": "Gd–Gd", "distance_Å": 4.22, "neighbours": 1, "spins": "opposed", "J_meV": -0.32}, {"pair": "Gd–Gd", "distance_Å": 4.33, "neighbours": 1, "spins": "opposed", "J_meV": 0.11}, {"pair": "Gd–Gd", "distance_Å": 4.35, "neighbours": 2, "spins": "parallel", "J_meV": 0.16}, {"pair": "Gd–Gd", "distance_Å": 4.66, "neighbours": 1, "spins": "opposed", "J_meV": 0.14}, {"pair": "Gd–Gd", "distance_Å": 5.0, "neighbours": 1, "spins": "opposed", "J_meV": 0.1}, {"pair": "Gd–Gd", "distance_Å": 5.12, "neighbours": 2, "spins": "parallel", "J_meV": -0.04}, {"pair": "Gd–Gd", "distance_Å": 5.23, "neighbours": 1, "spins": "opposed", "J_meV": -0.39}, {"pair": "Gd–Gd", "distance_Å": 5.64, "neighbours": 2, "spins": "opposed", "J_meV": -0.05}, {"pair": "Gd–Gd", "distance_Å": 6.37, "neighbours": 2, "spins": "parallel", "J_meV": 0.02}, {"pair": "Gd–Gd", "distance_Å": 6.82, "neighbours": 1, "spins": "opposed", "J_meV": -0.01}, {"pair": "Gd–Gd", "distance_Å": 6.95, "neighbours": 2, "spins": "parallel", "J_meV": -0.01}, {"pair": "Gd–Gd", "distance_Å": 7.42, "neighbours": 1, "spins": "opposed", "J_meV": 0.01}, {"pair": "Gd–Gd", "distance_Å": 7.58, "neighbours": 1, "spins": "opposed", "J_meV": -0.02}, {"pair": "Gd–Gd", "distance_Å": 7.7, "neighbours": 2, "spins": "opposed", "J_meV": -0.01}, {"pair": "Gd–Gd", "distance_Å": 8.04, "neighbours": 1, "spins": "opposed", "J_meV": 0.01}, {"pair": "Gd–Gd", "distance_Å": 8.24, "neighbours": 2, "spins": "opposed", "J_meV": -0.02}]}, "ground_state": {"method": "r²SCAN", "program": "dft", "energy_above_hull_meV_per_atom": 2, "magnetic_order": "antiferromagnetic", "kind_of_order_is_decided_in_this_method": false}, "notes_on_the_results": {"notes": ["They are fitted to E = −Σ J e·e over pairs of unit vectors, so a positive J favours parallel spins. There are 20 couplings, out to 8.3 Å, which take in those of longer bonds. Of the couplings, 4 are too small to tell from none, and taken as none. The fit misses the energies by 0.00 meV per spin, where those energies span 0.86 meV per spin. One of the orders lies 0.13 meV per spin below the calculated order.", "All of one atom's couplings add up to: Gd +0.78 meV. In such a sum each counts as positive where it favours this order. In the model, parallel spins lie 0.53 meV per spin above this order, with the structure held.", "Cooled in UppASD, the model ends in a spiral or canted state, 0.13 meV per spin below this order. That gain is 25.4% of the cooled state's energy. In that state the Gd–Gd pairs at 4.66 Å that are opposed in this order have a mean cosine of +0.18, and the Gd–Gd pairs at 5.00 Å that are opposed in this order have a mean cosine of +1.00.", "In a classical Monte Carlo (UppASD) the cooled state orders at 1.2 K, against 4.0 K in mean field. Since that state isn't the collinear order that was calculated, neither of its temperatures is given as a value.", "The remaining notes are on the crystal's structure and ground state.", "Learned potentials relaxed some other structures of this formula and put them higher, and DFT didn't calculate them, so one may still be lower.", "The magnetic order is undecided, since the lowest states are too close to rank with confidence."]}, "run_times": {"this_property": ["r²SCAN single point, 3 runs (14 atoms, 36 k-points, spin-polarised): 29 to 30 s each on 4 vCPUs (AMD EPYC), summing to 89 s.", "r²SCAN single point, 31 runs (spin-polarised): from 11 s (14 atoms, 36 k-points) to 31 s (28 atoms, 18 k-points) on 16 vCPUs (AMD EPYC), summing to 8.6 min.", "UppASD, classical Heisenberg Monte Carlo temperature scan with the model's ground state (4 spins and 46 couplings per cell, supercells of some thousands of spins): 30 s on 16 vCPUs (AMD EPYC).", "Together these used 2.5 vCPU-hours."]}}